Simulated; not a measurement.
{"film": "amorphous In–Ga oxide (In:Ga = 1:2)", "defect": "one added O", "method": "Plane-wave PAW DFT in our DFT code, at the one k-point (¼, ¼, ¼) and at the film's own fixed lattice. r²SCAN found the structures, with the middle of a smooth cutoff at 330 eV in the searches and then at 540 eV. HSE06, DD-PBE0 and HISS are single points at those structures, at 510 eV. DD-PBE0 has 1/ε∞ = 0.284 of exact exchange, by the film's calculated ε∞, and HISS is a double range-separated hybrid. An even number of electrons was relaxed without spin, and then tested for a lower magnetic state in r²SCAN, but in the hybrids only at a peroxide's saddles with a narrow gap. \"HSE06, relaxed\" is no single point, but has each structure converged again in HSE06. At each charge DFT relaxed starting structures about the site. Where a first round of those gave a form of the wanted sort, with an even number of electrons, a learned potential proposed more. The lowest form of that sort was taken, which needn't be the lowest in the cell. Where hops were searched, it then settled, step by step, into any lower minimum that it reaches with its charge kept, either over less than 0.2 eV or, if that minimum is no hop away, by a way no higher than its lowest hop. The film wasn't annealed about it. At −2 the added O is an oxide ion like the rest, and is taken to be the one that is left over when all O are matched to the perfect film's sites by the least movement. At 0 two O are bonded, as a peroxide. The first starts lay within about 3.5 Å of the chosen O, and were followed wherever they relaxed to. The charge −1, which has one hole within 4.2 Å of the added O, was searched from their forms. A single hole counts as trapped if two atoms have at least 0.45 of its spin in r²SCAN, by Hirshfeld's moments. r²SCAN tends to spread a hole, and to distort the film too little about it. It may find none where a hybrid would, and the hybrids' single points may bind one too weakly. That, or a missed form, would make the correlation energy U too low. So a hole was also relaxed in HSE06 directly, with the metals pushed back from one O near the defect, and the spin set there. It began from r²SCAN's lowest minimum, or from the form with no hole, and r²SCAN's starts may include its result. In \"HSE06, relaxed\", levels and comparisons between sites take the lower of the two forms, unless that hole went over 4.2 Å away. Where it's over 0.1 eV the lower, those comparisons leave out the other methods' values that involve this charge, as a film's means always do. They leave out those values in every method where HSE06's hole didn't stay at the defect, and r²SCAN's lies over 0.2 eV above one that spread or went elsewhere. A formation energy has the Fermi level at the same method's conduction edge, counts O from ½O₂ at rest, and has Kumagai and Oba's correction for a charge's images. A level (q/q′) is the Fermi level at which those charges' lowest forms tie. Unless they say otherwise, levels are counted from the same method's conduction edge in the perfect cell, with its atoms at rest, so a positive one is in the band. The valence edge is that cell's highest filled level, and a level under it means that the holes would rather be in the band. Two charges' forms may lie at different places, and what is calculated from both then includes the energy of that move. A site that has no such form, as one that traps nothing, has no value. Two sites that lead to one form count once. Each quantity is over the sites that have it in all the methods shown, if there are at least four, and a method that lacks over a fifth of its sites isn't shown. Any groups are by the metals about the defect's anion, or for a level or a filling about the O that was taken out.", "film's_making": "The film is modelled by 8 cubic, periodic and stoichiometric cells of 180 atoms, with no surface and no hydrogen of their own. A learned potential cooled each from a melt, at 10 K/ps from 1,900 to 700 K, at no pressure. r²SCAN relaxed the cells to zero pressure, though a cube keeps a shear stress of about 1 GPa, and aged them: it put a vacancy (neutral, and +2) or a proton at each O, or a hydride beside each metal atom, relaxed, undid that and relaxed again, and kept any form that was over 0.04 eV lower with no O–O or metal–metal bond. A wider search can still find lower ones. A sputtered or ALD film isn't made so, and its structure may differ.", "known_errors": {"levels": "At 30 sites of ten such defects in three compositions, r²SCAN's search was repeated with up to twice the starts and other random shakes. Of their 55 forms, 51 kept their energy within 0.05 eV. The other four differed by 0.3 to 0.5 eV (20 to 35% of r²SCAN's mean gap), two each way, so a search can miss a lower form. In cells four times as large, relaxed again in r²SCAN at the lower cutoff and with no new search, 55 formation energies moved by 0.13 eV, and 39 levels by 0.12 (root mean squares; both about 9% of that gap). Those of charged added O, of two holes and of two trapped electrons moved by up to 0.5. At the same structures, 16 r²SCAN levels differed in VASP by 0.04 eV, and 47 formation energies by 0.08 (root mean squares; 3 and 6% of that gap). From each method's conduction edge, 27 two-electron levels of added O, and of N, F or Cl in an O's place, lay on average 0.60 eV higher in r²SCAN than in the RPA with G₀W₀'s edge, and 0.42 higher in HSE06 (20 and 14% of G₀W₀'s gap). DD-PBE0's and HISS's differed from the RPA's by 2 and 4% of it (root mean squares)."}, "lab_check": {"levels": "No energy or level of this defect in an amorphous film was compared with a measurement, so those and their trends with composition are unchecked. We found no sound measured energy of a peroxide of In, Ga or Zn. In crystals, the enthalpies of making Li₂O₂, SrO₂ and BaO₂ from their metals' oxides and O₂ were compared with measured ones, at 298 K and with r²SCAN's harmonic modes. HSE06's were too high by 0.29 eV for each added O (a root mean square; 49% of their size), which misses our bar of 0.2 eV, DD-PBE0's by 49%, HISS's by 41% and r²SCAN's by 27%. HSE06's changes between metals were off by 17% of the measured changes, within our bar of 50%. HSE06's gap of amorphous InGaZnO₄ is 21% under measured ones, and DD-PBE0's and HISS's are 8 to 9% over."}, "density_g/cm³": 5.82, "sites": "16 in 8 cells, each an O that was chosen at random, apart from its cell's others", "of_which_had_their_hops_searched,_and_so_could_settle_lower": 16, "mean_gap_eV": {"r²SCAN": 1.85, "HSE06": 2.92, "DD-PBE0": 3.95, "HISS": 3.9, "HSE06, relaxed": 2.97}, "sites_with_a_form_from_r²SCAN's_search,_by_charge": {"0": 16, "−1": 16, "−2": 16}, "sites_with_both_even_charges,_by_the_stablest_at_the_conduction_edge": {"r²SCAN": {"−2": 16}, "HSE06": {"−2": 16}, "DD-PBE0": {"−2": 16}, "HISS": {"−2": 16}, "HSE06, relaxed": {"−2": 16}}, "the level (0/−2) from the conduction edge, in eV": {"sites": 16, "mean": {"r²SCAN": -1.09, "HSE06": -1.24, "DD-PBE0": -1.69, "HISS": -1.67, "HSE06, relaxed": -1.27}, "standard_deviation": {"r²SCAN": 0.17, "HSE06": 0.18, "DD-PBE0": 0.19, "HISS": 0.22, "HSE06, relaxed": 0.19}, "least": {"r²SCAN": -1.37, "HSE06": -1.57, "DD-PBE0": -2.03, "HISS": -2.08, "HSE06, relaxed": -1.6}, "most": {"r²SCAN": -0.85, "HSE06": -1.0, "DD-PBE0": -1.43, "HISS": -1.38, "HSE06, relaxed": -1.02}}, "the level (0/−1) from the conduction edge, in eV": {"sites": 16, "mean": {"HSE06, relaxed": -0.92}, "standard_deviation": {"HSE06, relaxed": 0.34}, "least": {"HSE06, relaxed": -1.53}, "most": {"HSE06, relaxed": -0.32}}, "the level (−1/−2) from the conduction edge, in eV": {"sites": 14, "mean": {"HSE06, relaxed": -1.66}, "standard_deviation": {"HSE06, relaxed": 0.23}, "least": {"HSE06, relaxed": -2.23}, "most": {"HSE06, relaxed": -1.28}}, "the level (0/−2) over the valence edge, in eV": {"sites": 16, "mean": {"r²SCAN": 0.76, "HSE06": 1.67, "DD-PBE0": 2.26, "HISS": 2.23, "HSE06, relaxed": 1.69}, "standard_deviation": {"r²SCAN": 0.2, "HSE06": 0.21, "DD-PBE0": 0.22, "HISS": 0.24, "HSE06, relaxed": 0.21}, "least": {"r²SCAN": 0.4, "HSE06": 1.29, "DD-PBE0": 1.87, "HISS": 1.79, "HSE06, relaxed": 1.3}, "most": {"r²SCAN": 1.06, "HSE06": 2.01, "DD-PBE0": 2.61, "HISS": 2.57, "HSE06, relaxed": 2.02}}, "the level (0/−1) over the valence edge, in eV": {"sites": 16, "mean": {"HSE06, relaxed": 2.05}, "standard_deviation": {"HSE06, relaxed": 0.36}, "least": {"HSE06, relaxed": 1.43}, "most": {"HSE06, relaxed": 2.77}}, "the level (−1/−2) over the valence edge, in eV": {"sites": 14, "mean": {"HSE06, relaxed": 1.32}, "standard_deviation": {"HSE06, relaxed": 0.27}, "least": {"HSE06, relaxed": 0.68}, "most": {"HSE06, relaxed": 1.81}}, "the correlation energy U, which is the second electron's level less the first's, in eV": {"sites": 16, "mean": {"HSE06, relaxed": -0.71}, "standard_deviation": {"HSE06, relaxed": 0.45}, "least": {"HSE06, relaxed": -1.49}, "most": {"HSE06, relaxed": 0.12}}, "the formation energy at charge 0, in eV": {"sites": 16, "mean": {"r²SCAN": 0.88, "HSE06": 1.04, "DD-PBE0": 1.02, "HISS": 0.95, "HSE06, relaxed": 1.03}, "standard_deviation": {"r²SCAN": 0.28, "HSE06": 0.28, "DD-PBE0": 0.29, "HISS": 0.31, "HSE06, relaxed": 0.28}, "least": {"r²SCAN": 0.13, "HSE06": 0.32, "DD-PBE0": 0.31, "HISS": 0.29, "HSE06, relaxed": 0.31}, "most": {"r²SCAN": 1.22, "HSE06": 1.4, "DD-PBE0": 1.39, "HISS": 1.36, "HSE06, relaxed": 1.38}}, "the formation energy at charge −1, in eV": {"sites": 14, "mean": {"HSE06, relaxed": 0.15}, "standard_deviation": {"HSE06, relaxed": 0.29}, "least": {"HSE06, relaxed": -0.46}, "most": {"HSE06, relaxed": 0.64}}, "the formation energy at charge −2, in eV": {"sites": 14, "mean": {"r²SCAN": -1.29, "HSE06": -1.43, "DD-PBE0": -2.33, "HISS": -2.37, "HSE06, relaxed": -1.5}, "standard_deviation": {"r²SCAN": 0.28, "HSE06": 0.3, "DD-PBE0": 0.31, "HISS": 0.36, "HSE06, relaxed": 0.3}, "least": {"r²SCAN": -1.77, "HSE06": -1.94, "DD-PBE0": -2.83, "HISS": -2.86, "HSE06, relaxed": -2.01}, "most": {"r²SCAN": -0.72, "HSE06": -0.84, "DD-PBE0": -1.73, "HISS": -1.72, "HSE06, relaxed": -0.91}, "HSE06's_mean_by_the_metals": {"In2Ga": "-1.45 at 3 sites", "In2Ga2": "-1.65 at 3 sites", "InGa2": "-1.50 at 5 sites"}}}